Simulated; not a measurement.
{"formula": "K3ZnF5", "space_group": "I4/mcm", "property": "band gap", "method": {"name": "HSE06, without phonons or spin–orbit coupling, but for the values that name the coupling", "program": "dft"}, "values": {"band_gap_eV": 6.53, "gap_type": "direct", "valence_top_at": "Γ", "conduction_bottom_at": "Γ", "least_direct_gap_eV": 6.53, "band_gap_with_spin_orbit_eV": 6.51}, "structure": {"cell": {"a": 7.058, "c": 11.988}, "sites": [["K", "4a", 0, 0, 0.25], ["K", "8h", 0.1706, 0.6706, 0], ["Zn", "4b", 0, 0.5, 0.25], ["F", "4c", 0, 0, 0], ["F", "16l", 0.1471, 0.6471, 0.3485]], "relaxed_in": "r²SCAN", "starting_structure": "a calculated one from the Alexandria database"}, "ground_state": {"method": "r²SCAN", "program": "dft", "energy_above_hull_meV_per_atom": 63, "band_gap_eV": 5.1, "magnetic_order": "none"}, "notes_on_the_results": {"notes": ["The gap with spin–orbit coupling is HSE06's, less the 0.02 eV that the coupling takes from the gap in r²SCAN on this structure."], "on_the_method": {"known_error": "In our tests on 19 halides to which it gave over 6 eV, HSE06 was 2 eV narrower than the measured gap on average."}}, "run_times": {"this_property": ["HSE06 single point with band energies (18 atoms, 16 k-points, bands at 2 k-points): 20 s on 16 vCPUs (Intel Xeon).", "r²SCAN+SOC single point with band energies (18 atoms, 32 k-points, with a search for the band edges over many further k-points): 16 s on 16 vCPUs (Intel Xeon).", "Together these used 9.6 vCPU-minutes.", "Of these, the runs added for a study of the band edges with spin–orbit coupling (methods run: r²SCAN+SOC) used 4.3 vCPU-minutes.", "A calculation may also rest on runs that weren't added for it."]}}